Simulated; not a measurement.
{"formula": "CsK2Bi2Br9", "space_group": "P321", "property": "band gap", "method": {"name": "HSE06, without phonons or spin–orbit coupling, but for the values that name the coupling", "program": "dft", "known_error": "In our tests on 56 compounds of Tl, Pb or Bi, HSE06 without spin–orbit coupling missed the measured gap by 0.5 eV on average, and was usually too wide."}, "notes": ["The change that spin–orbit coupling makes to the gap is from HSE06 made self-consistent with it.", "In our tests on 16 gaps under 4 eV, HSE06 with the coupling was 0.2 eV narrower than measured on average, and it can be 1 eV narrower in an ionic crystal."], "caution": "The crystal's structure or ground state is in some doubt; see the notes after the results.", "structure": {"cell": {"a": 7.822, "c": 9.803}, "sites": [["Cs", "1a", 0, 0, 0], ["K", "2d", "1/3", "2/3", 0.3685], ["Bi", "2d", "1/3", "2/3", 0.8087], ["Br", "3e", 0.4787, 0, 0], ["Br", "6g", 0.1458, 0.8166, 0.6561]], "relaxed_in": "r²SCAN+rVV10", "starting_structure": "a calculated one, made by putting other elements into a structure from the Materials Project or the Crystallography Open Database and relaxing it with the learned potential PET-OMat"}, "values": {"band_gap_eV": 3.13, "gap_type": "direct", "valence_top_at": "Γ", "conduction_bottom_at": "Γ", "least_direct_gap_eV": 3.13, "band_gap_with_spin_orbit_eV": 2.13, "gap_type_with_spin_orbit": "indirect", "least_direct_gap_with_spin_orbit_eV": 2.33}, "ground_state": {"method": "r²SCAN+rVV10", "program": "dft", "energy_above_hull_meV_per_atom": 48, "band_gap_eV": 2.78, "band_gap_with_spin_orbit_eV": 1.81, "magnetic_order": "none"}, "notes_on_the_results": {"notes": ["The remaining notes are on the crystal's structure and ground state.", "The crystal's relaxation moved far from the starting structure."]}, "run_times": {"this_property": ["HSE06 single point with band energies, 2 runs (14 atoms): 47 s (9 k-points, bands at 3 k-points) and 54 s (18 k-points, bands at 4 k-points) on 16 vCPUs (Intel Xeon).", "HSE06+SOC single point with band energies (14 atoms, 9 k-points, bands at 3 k-points): 3.8 min on 32 vCPUs (Intel Xeon).", "Together these used 2.5 vCPU-hours."]}}